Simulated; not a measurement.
{"formula": "La8MgAg2", "space_group": "C2/m", "property": "relaxed structure and formation energy", "method": {"name": "r²SCAN", "program": "dft", "known_error": "On alloys and other crystals with few anions or none in our tests, it missed measured formation enthalpies by 0.05 eV per atom and volumes by 1.5% on average. Its competing phases and elements may have used any of our builds. Put on one zero, their energies agreed within 0.13 meV per atom in nine of ten, but about one magnetic run in fifty ended in another state."}, "notes": ["The hull is built from a list of measured and predicted phases of these elements, in the same method. Most of those were relaxed by a learned potential and then loosely by DFT, which in a few left the potential's cell as it was.", "In our tests the cohesive energies of 22 transition metals missed by 0.4 eV per atom on average, and a compound carries its elements' errors in proportion.", "The states at the Fermi level are averaged over about 0.1 eV.", "A label such as La1 counts that element's sites, in the structure's order.", "The formation energy is relative to double hcp La, hcp Mg and fcc Ag.", "Our list of phases has no other structure of this formula, so none was compared."], "values": {"formation_energy_eV_per_atom": -0.1, "energy_above_hull_meV_per_atom": 28, "cohesive_energy_eV_per_atom": 3.64, "band_gap_eV": 0.0, "states_at_fermi_level_per_eV_per_atom": 1.04, "unenhanced_sommerfeld_coefficient_mJ_per_K2_per_mol_of_atoms": 2.44, "density_g_per_cm3": 6.22, "volume_Å3_per_atom": 32.81, "magnetic_order": "none", "dimensions_of_bonding": 3, "is_polar": false, "nearest_neighbours_Å": {"La–Ag": 3.18, "La–Mg": 3.31}, "neighbours": {"La1": "3 Ag at 3.39 Å, 1 Mg at 3.54 Å and 9 La at 3.73 to 3.91 Å", "La2": "1 Ag at 3.18 Å, 1 Mg at 3.31 Å and 9 La at 3.41 to 3.91 Å", "La3": "3 Ag (1 at 3.20 and 2 at 3.35 Å), 2 Mg at 3.57 Å and 8 La at 3.76 to 3.96 Å", "La4": "1 Ag at 3.22 Å and 10 La at 3.41 to 3.96 Å", "Mg": "8 La (2 at 3.31, 2 at 3.54 and 4 at 3.57 Å)", "Ag": "8 La at 3.18 to 3.39 Å"}, "shortest_distances_of_other_pairs_Å": {"Ag–Ag": 3.89}, "lowest_mixture_of_other_formulas": [{"formula": "La2Ag", "space_group": "Pnma", "share_of_atoms": 0.545, "formation_energy_eV_per_atom": -0.181, "structure_is_by_analogy": true}, {"formula": "La4Mg", "space_group": "I4/mmm", "share_of_atoms": 0.455, "formation_energy_eV_per_atom": -0.065, "structure_is_from": "the Materials Project"}], "energy_above_that_mixture_meV_per_atom": 28}, "structure": {"cell": {"a": 16.883, "b": 5.598, "c": 8.898, "beta": 120.88}, "sites": [["La", "4i", 0.0985, 0, 0.4606], ["La", "4i", 0.1842, 0, 0.9602], ["La", "4i", 0.3536, 0, 0.787], ["La", "4i", 0.4286, 0, 0.2705], ["Mg", "2a", 0, 0, 0], ["Ag", "4i", 0.2715, 0, 0.3732]], "relaxed_in": "r²SCAN", "before_relaxation": {"source": "a calculated one from the Alexandria database", "space_group": "C2/m", "cell": {"a": 16.774, "b": 5.635, "c": 8.883, "beta": 120.93}, "sites": [["La", "4i", 0.098, 0, 0.4601], ["La", "4i", 0.1838, 0, 0.9566], ["La", "4i", 0.3562, 0, 0.7928], ["La", "4i", 0.429, 0, 0.2706], ["Mg", "2a", 0, 0, 0], ["Ag", "4i", 0.2699, 0, 0.3728]]}}, "notes_on_the_results": {"notes": ["DFT reaches this structure both by itself and after a learned potential has taken the relaxation's first steps. No distortion of lower symmetry was looked for, except any that an order of spins or orbitals brings, so the crystal may be unstable against one.", "No lower state came from starting with parallel or opposed spins."]}, "run_times": {"relaxation_and_ground_state": ["The learned potential PET-MAD, first guess at the structure, which DFT may not use (11 atoms): 14 s on 4 vCPUs (Intel Xeon).", "r²SCAN single point, 5 runs (11 atoms): from 18 s (108 k-points, light settings) to 52 s (24 k-points, spin-polarised) on 4 vCPUs (AMD EPYC), summing to 2.5 min.", "r²SCAN single point, 14 runs: from 14 s (11 atoms, 240 k-points) to 47 s (22 atoms, 54 k-points, spin-polarised, light settings) on 16 vCPUs, summing to 6.5 min.", "r²SCAN relaxation, 2 runs (11 atoms): 13 s (45 k-points, 5 steps) and 21 s (120 k-points, 6 steps) on 16 vCPUs (AMD EPYC).", "r²SCAN single point with band energies (11 atoms, 120 k-points, bands at 180 k-points): 31 s on 16 vCPUs (AMD EPYC).", "Together these used 2.2 vCPU-hours."]}}